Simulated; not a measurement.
{"formula": "La2NI3", "space_group": "C2/m", "property": "spin–orbit splittings at the band edges", "method": {"name": "r²SCAN with spin–orbit coupling", "program": "dft", "known_error": "In our tests on 11 semiconductors with no atom heavier than tellurium, r²SCAN's split-off energies were typically 5% under the measured ones (in Carrier and Wei, arXiv:cond-mat/0403409), while its gaps are usually too narrow, and its spin splittings have had only one test against measurement (Sakano et al., arXiv:1205.3005)."}, "notes": ["The bands, and so the gap, were made self-consistent with spin–orbit coupling, with no atom moved.", "The crystal has an inversion, which with time reversal keeps every level twofold, so no band's spins are split.", "Coordinates of k are in the reciprocal axes of the conventional cell.", "The remaining notes are on the crystal's structure and ground state.", "The gap of a halide in r²SCAN+rVV10 is typically 25 to 35% too narrow, by our tests.", "With spin–orbit coupling a gap in r²SCAN+rVV10 is usually too narrow, so it needn't be nearer the real one than the gap without."], "caution": "The crystal's structure or ground state is in some doubt; see the notes after the results.", "structure": {"cell": {"a": 18.654, "b": 4.188, "c": 12.061, "beta": 120.65}, "sites": [["La", "4i", 0.0777, 0, 0.4548], ["La", "4i", 0.37, 0, 0.2221], ["N", "4i", 0.069, 0, 0.646], ["I", "4i", 0.1609, 0, 0.014], ["I", "4i", 0.2708, 0, 0.379], ["I", "4i", 0.4518, 0, 0.7718]], "relaxed_in": "r²SCAN+rVV10", "starting_structure": "a calculated one from the Open Quantum Materials Database"}, "values": {"r²SCAN_gap_without_the_coupling_eV": 1.8, "r²SCAN_gap_with_the_coupling_eV": 1.66, "valence_top_at": "zone-boundary point k = (0, 0, 0.5)", "conduction_bottom_at": "zone-boundary point k = (1, 0, 0)", "valence_spin_splitting_meV": 0, "valence_spin_splitting_coefficient_α_eV_Å": 0, "conduction_spin_splitting_meV": 0, "conduction_spin_splitting_coefficient_α_eV_Å": 0}, "ground_state": {"method": "r²SCAN+rVV10", "program": "dft", "energy_above_hull_meV_per_atom": 55, "magnetic_order": "none"}, "notes_on_the_results": {"notes": ["Without the coupling, neither edge is a threefold level that lies clear of the other bands, so no split-off energy is given.", "The remaining notes are on the crystal's structure and ground state.", "The crystal lies 55 meV per atom above another structure of this formula, one built by analogy with a form of Gd₂NBr₃, in space group P-1."]}, "run_times": {"this_property": ["r²SCAN single point, 2 runs (12 atoms): 17 s (24 k-points) and 37 s (108 k-points) on 4 vCPUs (Intel Xeon).", "r²SCAN single point with band energies, 2 runs (12 atoms, 24 k-points): 8 s (bands at 65 k-points) and 10 s (bands at 45 k-points) on 16 vCPUs (AMD EPYC).", "r²SCAN single point with band energies (12 atoms, 24 k-points, bands at 25 k-points): 29 s on 4 vCPUs (Intel Xeon).", "r²SCAN+SOC single point with band energies (12 atoms, 24 k-points, with a search for the band edges over many further k-points): 18 s on 16 vCPUs (AMD EPYC).", "Together these used 15 vCPU-minutes."]}}